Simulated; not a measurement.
{"property": "binding energies and charge levels of a defect pair", "host": "α-Al₂O₃", "formula": "Al2O3", "space_group": "R-3c", "defect": "Ca on a site of Al next to Cl on a site of O", "symbol": "Ca_Al–Cl_O", "method": "The defects' values and the gaps are calculated by DFT, and not measured. The main ones are the hybrid HSE06's, with PBE0's and r²SCAN's beside them where those were obtained. The program is the DFT code (and for some runs version 0.2.0), a plane-wave PAW code, at 420 eV, with one mean-value k-point in each supercell. In every functional the cell is held at r²SCAN's lattice, and the host's sites and the distances between them are r²SCAN's. At each charge r²SCAN relaxed many starts in the small cell (sites, bonds made or broken, spins and random moves), and the best of those in the main cell. HSE06 then relaxed the best few at the charges that might be stable, with further starts where a carrier might settle on one atom. PBE0, whose gap is wider, relaxed HSE06's lowest states again. Charged cells have Kumagai and Oba's correction (Phys. Rev. B 89, 195205), by our own code, with the static permittivity. Band edges are the perfect crystal's in the same functional, a hybrid's from a coarse mesh plus r²SCAN's change to a fine one, and they aren't shifted to the measured gap. As a check of the size, r²SCAN's lowest structures were relaxed again in the large cell. There is no spin–orbit coupling, dispersion term or vibrational energy. Each run's spin is collinear and fixed. Open shells with no net spin were tried only on dangling bonds in a covalent crystal, or where some moments had turned over by themselves. Holes on separate anions were mostly tried only with parallel spins, so their net spin is undecided.", "known_error": "Against 60 measured levels of pairs, most of them in Si and none a deep one in an oxide, this method's HSE06 missed by 0.09 eV on average and by at most 0.42, so close levels or spins may be in the wrong order, and 14 of the 60 came out metastable or at or beyond a band's edge. Against 18 measured binding energies HSE06 missed by 0.21 eV on average and by at most 0.74, nearly always binding too strongly. Other functionals' values weren't checked against measurements. Levels in wide-gap oxides and nitrides are probably less sure, since they move with the share of exact exchange. The large cell moved about 95% of r²SCAN's levels and bindings by 0.09 eV or less, though it tends to move a layered host's further. Searching 61 defects again, with three times the random moves, found a lower state in HSE06 for 5 of them, by 0.2 to 0.5 eV, and at 7 of 183 stable charges.", "definitions": "The two parts are nearest neighbours of their kinds of site, except where an atom has left its site and joins them, and an interstitial lies beside its partner or on an atom beside it. A binding energy is the separate parts' energy less the pair's, so it's positive where they attract. At a fixed charge the parts share it in the cheapest way that their counted states allow, which may leave a hole (h⁺) or an electron (e⁻) to the crystal. At a given Fermi level each has its own stable charge, and electrons come and go at that level. A neutral defect is the lowest of its neutral state and its charged ones with their carriers given to the crystal, at the band's edge or self-trapped. Each charge has the lowest sites, shape and spin that were found for it, so a level may join states on unlike sites. Levels are thermodynamic. Stable charges, structures and unlabelled values are HSE06's. A level at or just beyond an edge is of a localised state, and may lie inside the real gap, above all where HSE06's is too narrow. Another functional's values are for the same charges, from its own valence band, and may lie outside its own gap. They're left out where no such state was obtained in it, or its lowest isn't counted. A state isn't counted if a carrier has over 30% of its weight spread on the far half of the atoms, so shallow, hydrogen-like levels are missing, and such a donor or acceptor shows as charged across the gap. Nor is one in which the host breaks down at an extreme charge, by joining its anions with more holes than the parts bring or by further atoms leaving their sites, though most that have a milder charge's shape do count, as do most pairs with v_O at +2. Such states weren't searched in full. A state's energy is its cell's less the perfect cell's, with its electrons exchanged at the valence band's top and no reservoir for its atoms. Its nearest atoms are in Å from its middle. An atom's moment is the spin in its share of the cell, which can be a neighbour's dangling bond's. A small v is a vacancy.", "notes_with_values_in_HSE06_unless_they_name_another_method": ["Some of these results are doubtful; see the notes after them."], "band_gap_eV": {"HSE06": 8.11, "PBE0": 8.86, "r2SCAN": 7.14}, "binding_energies": {"at_fixed_charge": [{"reaction": "Ca_Al(+1) + Cl_O(+1) → Ca_Al–Cl_O(+2)", "binding_eV": {"HSE06": 0.54, "PBE0": 0.54, "r2SCAN": 0.49, "r2SCAN_in_the_large_cell": 0.51}}, {"reaction": "Ca_Al(0) + Cl_O(+1) → Ca_Al–Cl_O(+1)", "binding_eV": {"HSE06": 0.87, "PBE0": 0.87, "r2SCAN": 0.85, "r2SCAN_in_the_large_cell": 0.86}}, {"reaction": "Ca_Al(-1) + Cl_O(+1) → Ca_Al–Cl_O(0)", "binding_eV": {"HSE06": 1.02, "PBE0": 1.02, "r2SCAN": 1.05, "r2SCAN_in_the_large_cell": 1.07}}], "by_fermi_level_in_HSE06": [{"fermi_level": "the valence band's top", "reaction": "Ca_Al(+2) + Cl_O(+1) + e⁻ → Ca_Al–Cl_O(+2)", "doubt": "Undecided, since in HSE06 it would move by +1.0 eV with the rearranged states that aren't counted.", "binding_eV": {"HSE06": 0.29}}, {"fermi_level": "mid-gap", "reaction": "Ca_Al(-1) + Cl_O(+1) → Ca_Al–Cl_O(0)", "binding_eV": {"HSE06": 1.02}}, {"fermi_level": "the conduction band's bottom", "reaction": "Ca_Al(-1) + Cl_O(-1) → Ca_Al–Cl_O(0) + 2 e⁻", "binding_eV": {"HSE06": 0.38}}], "between_neutral_defects_in_HSE06": {"binding_eV": {"HSE06": 8.14}, "with_their_carriers_in_the_crystal": ["Cl_O(+1)"]}, "further_apart_in_r2SCAN": {"charge": 0, "about": "Some pairings beyond nearest neighbours, on the nearest pair's kinds of site, each relaxed once at its spin, with no search. A negative energy means that it's bound more strongly.", "pairings": [{"sites_apart_Å": 3.22, "energy_above_the_nearest_pair_eV": {"r2SCAN": 0.39}}, {"sites_apart_Å": 3.43, "energy_above_the_nearest_pair_eV": {"r2SCAN": 0.3}}, {"sites_apart_Å": 3.56, "energy_above_the_nearest_pair_eV": {"r2SCAN": 0.6}}, {"sites_apart_Å": 3.86, "energy_above_the_nearest_pair_eV": {"r2SCAN": 0.51}}, {"sites_apart_Å": 4.16, "energy_above_the_nearest_pair_eV": {"r2SCAN": 0.64}}, {"sites_apart_Å": 4.33, "energy_above_the_nearest_pair_eV": {"r2SCAN": 0.79}}]}}, "stable_charges_in_HSE06": [2, 1, 0], "charge_transition_levels": [{"transition": "(+2/+1)", "above_valence_band_eV": {"HSE06": 0.31, "PBE0": 0.69, "r2SCAN": -0.28, "r2SCAN_in_the_large_cell": -0.27}, "below_conduction_band_in_HSE06_eV": 7.8}, {"transition": "(+1/0)", "above_valence_band_eV": {"HSE06": 0.84, "PBE0": 1.22, "r2SCAN": 0.22, "r2SCAN_in_the_large_cell": 0.22}, "below_conduction_band_in_HSE06_eV": 7.27}], "levels_at_or_just_beyond_an_edge_in_HSE06": [{"transition": "(0/-2)", "above_valence_band_eV": {"HSE06": 8.16, "PBE0": 8.55, "r2SCAN": 7.45, "r2SCAN_in_the_large_cell": 7.43}, "below_conduction_band_in_HSE06_eV": -0.05, "below_conduction_band_in_PBE0_eV": 0.31}], "parts_alone": {"Ca_Al": {"stable_charges_in_HSE06": [2, 1, 0, -1], "charge_transition_levels": [{"transition": "(+2/+1)", "above_valence_band_eV": {"HSE06": 0.24, "PBE0": 0.63, "r2SCAN": -0.27, "r2SCAN_in_the_large_cell": -0.23}, "below_conduction_band_in_HSE06_eV": 7.86}, {"transition": "(+1/0)", "above_valence_band_eV": {"HSE06": 0.64, "PBE0": 1.02, "r2SCAN": 0.08, "r2SCAN_in_the_large_cell": 0.08}, "below_conduction_band_in_HSE06_eV": 7.47}, {"transition": "(0/-1)", "above_valence_band_eV": {"HSE06": 0.99, "PBE0": 1.37, "r2SCAN": 0.43, "r2SCAN_in_the_large_cell": 0.43}, "below_conduction_band_in_HSE06_eV": 7.12}]}, "Cl_O": {"stable_charges_in_HSE06": [1, -1], "charge_transition_levels": [{"transition": "(+1/-1)", "above_valence_band_eV": {"HSE06": 7.79, "PBE0": 8.17, "r2SCAN": 7.09, "r2SCAN_in_the_large_cell": 7.08}, "below_conduction_band_in_HSE06_eV": 0.32}], "levels_of_metastable_charges_between": [{"transition": "(0/-1)", "above_valence_band_eV": {"HSE06": 7.27, "PBE0": 7.66, "r2SCAN": 6.64, "r2SCAN_in_the_large_cell": 6.63}, "below_conduction_band_in_HSE06_eV": 0.84}]}}, "states": [{"method": "HSE06", "charge": 5, "stable_for_fermi_levels_eV": null, "net_spin_μB": 5, "structure": "One Ca lies between the sites, with 6 O at 2.11 to 2.45 Å and 1 Cl at 2.61 Å. One Cl lies on a 4-fold site of O, with 3 Al at 2.19 to 2.28 Å, 1 Ca at 2.61 Å and 6 O at 2.61 to 2.80 Å. A 6-fold site of Al is empty, 1.06 Å from the Ca and 1.78 Å from the Cl. Those two atoms are 2.61 Å apart. Its largest moments, in μB, are 0.67 on O, 0.61 on O, 0.61 on O, 0.60 on O, 0.54 on O and 0.38 on O.", "energy_eV": {"HSE06": -1787.419}, "of_which_Kumagai_Oba_correction_eV": 4.521}, {"method": "HSE06", "charge": 4, "stable_for_fermi_levels_eV": null, "net_spin_μB": 4, "structure": "One Ca lies between the sites, with 6 O at 2.06 to 2.47 Å and 1 Cl at 2.63 Å. One Cl lies on a 4-fold site of O, with 3 Al at 2.21 to 2.27 Å, 7 O at 2.61 to 2.85 Å and 1 Ca at 2.63 Å. A 6-fold site of Al is empty, 1.05 Å from the Ca and 1.79 Å from the Cl. Those two atoms are 2.63 Å apart. Its largest moments, in μB, are 0.67 on O, 0.59 on O, 0.57 on O, 0.51 on O, 0.41 on O and 0.35 on O.", "energy_eV": {"HSE06": -1788.238}, "of_which_Kumagai_Oba_correction_eV": 3.022}, {"method": "HSE06", "charge": 3, "stable_for_fermi_levels_eV": null, "net_spin_μB": 3, "structure": "One Ca lies between the sites, with 6 O at 2.04 to 2.44 Å and 1 Cl at 2.63 Å. One Cl lies on a 4-fold site of O, with 3 Al at 2.22 to 2.27 Å, 7 O at 2.61 to 2.86 Å and 1 Ca at 2.63 Å. A 6-fold site of Al is empty, 1.11 Å from the Ca and 1.79 Å from the Cl. Those two atoms are 2.63 Å apart. Its largest moments, in μB, are 0.75 on O, 0.63 on O, 0.50 on O, 0.41 on O and 0.31 on O.", "energy_eV": {"HSE06": -1788.667}, "of_which_Kumagai_Oba_correction_eV": 1.828}, {"method": "HSE06", "charge": 2, "stable_for_fermi_levels_eV": [0.0, 0.31], "net_spin_μB": 2, "structure": "One Cl lies on a 4-fold site of O, with 3 Al at 2.14 to 2.25 Å, 1 Ca at 2.50 Å and 6 O at 2.68 to 2.77 Å. One Ca lies 0.58 Å from a 6-fold site of Al, with 7 O at 2.09 to 2.84 Å and 1 Cl at 2.50 Å. Those two atoms are 2.50 Å apart. Its largest moments, in μB, are 0.56 on O, 0.47 on O, 0.44 on O and 0.35 on O.", "energy_eV": {"HSE06": -1788.668}, "of_which_Kumagai_Oba_correction_eV": 0.867, "nearest_atoms": ["Cl -0.87 0.01 -0.90", "Ca 0.87 -0.01 0.90", "O 2.91 -0.23 1.24", "O -0.41 -1.64 1.27", "Al -1.84 1.57 -1.99", "Al -1.85 -1.66 0.04", "O -0.19 1.86 1.21", "Al 0.86 0.01 -2.35", "O 1.51 -1.30 -1.04", "O 1.49 1.30 -1.06", "O 4.65 -1.41 1.05", "O -0.05 3.99 1.10"], "next_state_found": {"method": "HSE06", "higher_by_eV": {"HSE06": 0.09}, "net_spin_μB": 2, "structure": "One Ca lies 0.94 Å from a 6-fold site of Al, with 7 O at 2.03 to 2.78 Å and 1 Cl at 2.60 Å. One Cl lies on a 4-fold site of O, with 3 Al at 2.17 to 2.25 Å, 5 O at 2.59 to 2.77 Å and 1 Ca at 2.60 Å. Those two atoms are 2.60 Å apart. Its largest moments, in μB, are 0.74 on O, 0.50 on O and 0.42 on O."}}, {"method": "HSE06", "charge": 1, "stable_for_fermi_levels_eV": [0.31, 0.84], "net_spin_μB": 1, "structure": "One Ca lies 0.55 Å from a 6-fold site of Al, with 7 O at 2.09 to 2.86 Å and 1 Cl at 2.51 Å. One Cl lies on a 4-fold site of O, with 3 Al at 2.13 to 2.24 Å, 1 Ca at 2.51 Å and 5 O at 2.70 to 2.74 Å. Those two atoms are 2.51 Å apart. Its largest moments, in μB, are 0.52 on O and 0.40 on O.", "energy_eV": {"HSE06": -1788.36}, "of_which_Kumagai_Oba_correction_eV": 0.282, "nearest_atoms": ["Ca -0.41 0.77 0.90", "Cl 0.41 -0.77 -0.90", "O -1.43 -1.02 1.24", "O -1.31 2.62 1.27", "O 1.62 0.44 1.31", "Al -0.50 -2.39 -1.94", "Al 2.33 -0.81 0.08", "Al -0.48 0.71 -2.32", "O 0.34 1.95 -1.03", "O -1.90 0.61 -1.03", "O -1.15 4.70 1.10"], "next_state_found": {"method": "HSE06", "higher_by_eV": {"HSE06": 0.16}, "net_spin_μB": 1, "structure": "One Ca lies 0.88 Å from a 6-fold site of Al, with 7 O at 2.03 to 2.70 Å and 1 Cl at 2.59 Å. One Cl lies on a 4-fold site of O, with 3 Al at 2.15 to 2.25 Å, 1 Ca at 2.59 Å and 5 O at 2.64 to 2.78 Å. Those two atoms are 2.59 Å apart. Its largest moments, in μB, are 0.75 on O."}}, {"method": "HSE06", "charge": 0, "stable_for_fermi_levels_eV": [0.84, 8.11], "net_spin_μB": 0, "structure": "One Ca lies 0.52 Å from a 6-fold site of Al, with 6 O at 2.02 to 2.86 Å and 1 Cl at 2.48 Å. One Cl lies on a 4-fold site of O, with 3 Al at 2.13 to 2.24 Å, 1 Ca at 2.48 Å and 5 O at 2.70 to 2.73 Å. Those two atoms are 2.48 Å apart.", "energy_eV": {"HSE06": -1787.523}, "of_which_Kumagai_Oba_correction_eV": 0, "nearest_atoms": ["Ca -0.41 0.74 0.91", "Cl 0.41 -0.74 -0.91", "O -1.35 2.49 1.27", "O -1.48 -1.00 1.26", "O 1.62 0.48 1.33", "Al -0.54 -2.36 -1.93", "Al 2.31 -0.76 0.10", "Al -0.51 0.77 -2.29", "O 0.30 1.99 -1.01", "O -1.94 0.64 -1.03"]}, {"method": "HSE06", "charge": -1, "stable_for_fermi_levels_eV": null, "net_spin_μB": 1, "structure": "One Al lies between the sites, with 3 O at 1.75 to 1.81 Å and 1 Cl at 2.65 Å. One Cl lies on a 4-fold site of O, with 4 Al at 2.16 to 2.65 Å and 6 O at 2.64 to 2.79 Å. One Ca lies on a 6-fold site of Al, with 6 O at 2.07 to 2.31 Å and 1 Cl at 3.05 Å. A 6-fold site of Al is empty, 1.02 Å from the Al, 1.89 Å from the Cl and 3.13 Å from the Ca. Its largest moments, in μB, are 0.39 on Al and 0.11 on O.", "energy_eV": {"HSE06": -1778.61}, "of_which_Kumagai_Oba_correction_eV": -0.004}, {"method": "HSE06", "charge": -2, "stable_for_fermi_levels_eV": null, "net_spin_μB": 0, "structure": "One Al lies between the sites, with 3 O at 1.79 to 1.88 Å. One Cl lies on a 4-fold site of O, with 4 Al at 2.16 to 2.71 Å and 6 O at 2.64 to 2.79 Å. One Ca lies on a 6-fold site of Al, with 6 O at 2.11 to 2.33 Å, 1 Al at 2.73 Å and 1 Cl at 3.09 Å. A 6-fold site of Al is empty, 1.14 Å from the Al, 1.88 Å from the Cl and 3.12 Å from the Ca.", "energy_eV": {"HSE06": -1771.202}, "of_which_Kumagai_Oba_correction_eV": 0.309}, {"method": "HSE06", "charge": -3, "stable_for_fermi_levels_eV": null, "net_spin_μB": 1, "structure": "One Al lies between the sites, with 3 O at 1.83 to 1.90 Å and 1 Cl at 2.66 Å. One Cl lies on a 4-fold site of O, with 4 Al at 2.15 to 2.66 Å and 5 O at 2.68 to 2.75 Å. One Ca lies on a 6-fold site of Al, with 6 O at 2.13 to 2.35 Å, 2 Al at 2.63 to 2.75 Å and 1 Cl at 3.05 Å. A 6-fold site of Al is empty, 1.20 Å from the Al, 1.85 Å from the Cl and 3.11 Å from the Ca. Its largest moments, in μB, are 0.24 on Al and 0.20 on Ca.", "energy_eV": {"HSE06": -1761.989}, "of_which_Kumagai_Oba_correction_eV": 0.978}], "search": {"charges_tried": [-4, -3, -2, -1, 0, 1, 2, 3, 4, 5, 6], "r2SCAN_relaxations_in_the_small_cell": 703, "r2SCAN_relaxations_in_the_main_cell": 75, "HSE06_relaxations": 28}, "host_crystal": {"lattice": "relaxed in r²SCAN", "primitive_cell_Å": ["-4.7587 0.0000 0.0000", "2.3794 -4.1212 0.0000", "-2.3794 1.3737 4.3315"], "atoms_Å": ["Al -4.7587 0.0000 1.9243", "Al 0.0000 -2.7474 2.4072", "Al -2.3794 -1.3737 0.2415", "Al -2.3794 -1.3737 4.0901", "O -3.3008 0.0000 3.2487", "O -1.4579 -2.7474 1.0829", "O -3.1083 -2.8586 3.2487", "O -1.6504 0.1112 1.0829", "O -0.7289 -1.2626 3.2487", "O -4.0298 -1.4849 1.0829"], "static_permittivity_in_r2SCAN_xx_yy_zz": [9.3, 9.3, 11.3], "supercells": {"small": {"atoms": 80, "nearest_image_Å": 9.5}, "main": {"atoms": 190, "nearest_image_Å": 12.7, "matrix": [[-2, -3, -1], [0, 2, -1], [3, 0, -1]], "k_point": [0.23, -0.23, -0.25]}, "large": {"atoms": 380, "nearest_image_Å": 16.1}}}, "notes_on_the_results": {"notes_with_values_in_HSE06_unless_they_name_another_method": ["Ca_Al–Cl_O(-2) has rearranged so that its parts' sites are 3.43 Å apart, against 1.86 Å for the nearest such sites, so its binding and levels aren't those of a plain pair on nearest sites.", "Ca_Al–Cl_O(-2) has more of the host's atoms off their sites than at 0, so its further carriers may be held by the rearranged host as much as by the defect.", "Ca_Al–Cl_O(+5) has a state in which atoms of the host have joined or left their sites, which isn't counted, whether the host or a guest holds the further holes. It would lie under the less positive charges for a Fermi level below 0.32 eV.", "Ca_Al(+2) has another spin within 0.1 eV, so its spin is undecided.", "Cl_O(-1) has more of the host's atoms off their sites than at +1, so its further carriers may be held by the rearranged host as much as by the defect."]}, "run_times": ["search of many r²SCAN relaxations, four at a time, in the small cell, 14 runs (80 atoms): 487 to 1,205 s each on 16 vCPUs (AMD EPYC).", "r²SCAN relaxation, in the main cell, 82 runs: 32 to 2,333 s each on 8 vCPUs (AMD EPYC, Intel Xeon).", "HSE06 band edges, in the primitive cell (10 atoms): 9 s on 32 vCPUs (AMD EPYC).", "r²SCAN band edges, in the primitive cell, 2 runs (10 atoms): 8 to 29 s each on 32 vCPUs (AMD EPYC).", "HSE06 relaxation, in the main cell, 29 runs: 5 to 19 s each on one H100.", "r²SCAN relaxation, in the large cell: 32 s on 32 vCPUs (AMD EPYC).", "r²SCAN relaxation, in the large cell, 5 runs: 6 to 11 s each on one H100.", "PBE0 relaxation, in the main cell, 6 runs: 6 to 10 s each on one H100.", "PBE0 band edges, in the primitive cell (10 atoms): 10 s on 32 vCPUs (AMD EPYC)."]}